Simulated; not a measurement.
{"formula": "Fr2CuBrCl3", "space_group": "I4mm", "property": "band gap", "method": {"name": "HSE06, without phonons or spin–orbit coupling", "program": "dft", "known_error": "In our tests on 44 magnetic insulators of 3d metals, HSE06 missed the measured gap, mostly an edge of absorption, by 0.7 eV on average, and was usually too wide."}, "notes": ["The least direct gap is taken within one spin.", "HSE06 with spin–orbit coupling isn't set up here for magnets.", "Spin–orbit coupling, which is left out, may change this gap.", "Coordinates of k are in the reciprocal axes of the conventional cell.", "The remaining notes are on the crystal's structure and ground state.", "Nearly all the compounds of Fr from which the hull is built are copies of like elements' compounds, so a missing competing phase is likelier than usual.", "r²SCAN binds monovalent Cu in halides too weakly against divalent Cu and the metal, by 0.3 to 0.5 eV for each Cu atom in our tests against measurement. So it makes the real CuCl, CuBr and CuI unstable, and halides with less Cu too stable.", "Without a U, r²SCAN+rVV10 can turn an insulating oxide or halide with moments into a metal.", "r²SCAN+rVV10 can give a metal moments that are too large, or that the real one lacks, and can choose the wrong order."], "caution": "The crystal's structure or ground state is in some doubt; see the notes after the results.", "values": {"band_gap_eV": 0.83, "gap_type": "indirect", "valence_top_at": "zone-boundary point k = (0.5, 0.5, 0.5)", "conduction_bottom_at": "Γ", "least_direct_gap_eV": 1.74, "least_direct_gap_at": "zone-boundary point k = (0, 0, 1)", "band_gap_with_spin_orbit_eV": null, "sizes_of_the_largest_moments_within_atomic_spheres_μB": {"Cu": 0.69}}, "structure": {"cell": {"a": 5.14, "c": 16.833}, "sites": [["Fr", "2a", 0, 0, 0], ["Fr", "2a", 0, 0, 0.2838], ["Cu", "2a", 0, 0, 0.6375], ["Br", "2a", 0, 0, 0.7837], ["Cl", "2a", 0, 0, 0.5008], ["Cl", "4b", 0, 0.5, 0.1398]], "relaxed_in": "r²SCAN+rVV10", "starting_structure": "a guess, made by putting other elements into another crystal's structure, with its cell estimated from like compounds, by learned potentials and a fit to DFT's volumes"}, "ground_state": {"method": "r²SCAN+rVV10", "program": "dft", "energy_above_hull_meV_per_atom": 35, "band_gap_eV": 0.0, "band_gap_with_spin_orbit_eV": 0.0, "magnetic_order": "ferromagnetic", "kind_of_order_is_decided_in_this_method": false}, "notes_on_the_results": {"notes": ["Both edges belong to the minority spin.", "The structure was relaxed as a metal's, since r²SCAN+rVV10 leaves it no gap.", "The remaining notes are on the crystal's structure and ground state.", "The magnetic order is undecided, since the lowest states are too close to rank with confidence.", "The Cu ions lie on a symmetry axis and, by a rough count from the net moment, may have their d level partly filled, and no run started from a Jahn–Teller distortion that alternates from ion to ion. So r²SCAN+rVV10 could have missed a gap that needs such a distortion, or an order of the orbitals or charges."]}, "run_times": {"this_property": ["HSE06 single point with band energies, 5 runs (7 atoms, 64 k-points, spin-polarised): from 36 s (bands at 3 k-points) to 52 s (bands at 1 k-point) on 16 vCPUs (Intel Xeon), summing to 3.6 min.", "PBEsol+U single point, 2 runs (7 atoms, 16 k-points, spin-polarised): 11 to 14 s each on 4 vCPUs (Intel Xeon).", "PBEsol+U search for the lowest filling of the orbitals (7 atoms, 16 k-points, spin-polarised, light settings): 11 s on 4 vCPUs (Intel Xeon).", "Together these used 60 vCPU-minutes."]}}